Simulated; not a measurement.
{"series": "Selective deposition: a molecule's loss from a layer of Si(nPr)(OMe)₃ [trimethoxy(propyl)silane] on amorphous TiO₂ with 4.1 OH per nm², by each co-reactant", "what_changes": "the co-reactant", "about": "These values are gathered from the members' own records, and the series may have further members that aren't given here. A pair of members is compared in the methods that have both. The methods disagree on it if two put it in opposite orders, each by more than any stated margin, and it's otherwise too close to tell if one is within that margin. Signs are counted likewise. A percentage is null where the mean size is within the margin. Agreement between methods doesn't show that they're right.", "quantities": [{"quantity": "the energy of the fastest reaction's top, from the reactants, in eV", "methods_and_checks": ["Each member is the first loss from one small, full layer, of a molecule from its better-held half (or of the nearest pairs, for a disulfide). A molecule's going back as it came is left out of the losses by heat. Which sorts were searched depends on what lies near those molecules, such as a proton of the face's, so a difference between members may be their packings' doing. A lower path, or another reaction altogether, may exist. Plane-wave PAW DFT on slabs in the DFT code. Learned potentials proposed the structures, r²SCAN+rVV10 converged them, and any other method is a single point on those. Energies have no zero-point terms. The fastest of the searched reactions is taken for each member, by transition-state theory at 250 °C and 10 Pa, so its sort can change along the series. No rate can exceed the gas's collisions with a site. A star marks what is bound to the surface, and an amorphous face is one small patch, whose sites may not be typical. A product can fall back until its by-product leaves, or until a further step uses it up, which is assumed to take a second. An H atom that splits off an arriving molecule on a metal is assumed not to return. This method's transition states missed our check against measurements: r²SCAN+rVV10 put 18 of 19, mostly of small molecules on silicon and metals, lower against the gas than experiments do, and was off by 0.38 eV on average (76% of their mean size, or 3.7 decades in a rate at 250 °C), and rev-vdW-DF2 by 0.30 eV (59%). A second check judged r²SCAN+rVV10's mean errors by pass marks that we fixed beforehand. Its measurements are mostly of small molecules, and its desorptions mostly of weakly bound ones, near 200 K. The 55 free-energy barriers to desorption from metals were 22% off, mostly too high, which passes, but is no better than guessing one value for all (rev-vdW-DF2 was 30% off, mostly too low, and misses). Without Au and Ag r²SCAN+rVV10's error is 32%, which would miss. The 31 on bare oxides and graphite were 18% off, which passes (rev-vdW-DF2 was 29% off, and misses). The 20 prefactors of desorption were 1.5 decades off, mostly too high, which only just passes, but is no better than guessing one value for all. The 16 free-energy barriers to a first reaction on metals were 26% off, mostly too low, which misses (rev-vdW-DF2 was 26% off, mostly too low, and misses). The 14 free-energy barriers to a layer's decomposition on metals were 51% off, mostly too high, which misses, and is no better than guessing one value for all (rev-vdW-DF2 was 50% off, and misses). The worst was four times too high, in a perfect layer that left its fragments no free site, and 3 more layers gave no value. The 10 chances that a precursor reacts at a collision were 4.2 decades off, too high in 8, which misses, and is no better than guessing one value for all (rev-vdW-DF2 was 4.0 decades off, too high in 8, and misses). About half of those references are our estimates from the dose that saturates a face, whereas the calculation is for its best site. The 12 chances that H₂ or CH₄ reacts at a collision with a metal were 1.6 decades off, too high in 12, which passes (rev-vdW-DF2 was 1.0 decades off, too high in 10, and passes). The 43 full layers' densities were 27% off, which misses. On metals the outcome was right for 42 of 43 molecules that react on heating, and 18 of 27 that leave whole, which misses. Another 5 of its slowest cases hadn't ended. No rate was checked for a precursor of Mo, Ru or Hf, on a native oxide, or for any precursor on a layer. These are calculated steps on ideal slabs, and no forecast of whether or where a film grows, even where the methods agree. A rule that we built on such steps called 22 of 50 published cases of selective deposition rightly (44%), where always saying “no selectivity” gets 25."], "members": [{"member": "H₂ [hydrogen]", "note": "C₅H₁₃O₃Si* + H₂ → C₅H₁₄O₃Si + H*. In r²SCAN+rVV10 its products lie 1.00 eV above that top, which can matter more to its rate. The layer is crowded, in that its weakest molecule gains 0.6 eV less than a lone one in r²SCAN+rVV10. Any one molecule's loss can relieve that, so a fast loss may only thin the layer.", "r²SCAN+rVV10": 1.79, "rev-vdW-DF2": 1.78, "optB88-vdW": 1.81, "HSE06-D3(BJ)": 1.7, "ωB97M-V": 1.82}, {"member": "H₂O [water]", "note": "C₅H₁₃O₃Si* + H₂O → C₅H₁₄O₃Si + OH*. In r²SCAN+rVV10 its products lie 1.05 eV above that top, which can matter more to its rate. The layer is crowded, in that its weakest molecule gains 0.6 eV less than a lone one in r²SCAN+rVV10. Any one molecule's loss can relieve that, so a fast loss may only thin the layer. ", "r²SCAN+rVV10": 0.37, "rev-vdW-DF2": 0.47, "optB88-vdW": 0.42, "HSE06-D3(BJ)": 0.54, "ωB97M-V": 0.52}], "agreement": {"margin": 0.03, "all methods": {"on_each_member's_sign": {"agree": 2, "disagree": 0}, "on_each_pair's_order": {"agree": 1, "disagree": 0}}, "rev-vdW-DF2 against r²SCAN+rVV10": {"on_each_member's_sign": {"agree": 2, "disagree": 0}, "on_each_pair's_order": {"agree": 1, "disagree": 0}, "mean_difference": 0.045, "mean_absolute_difference_as_percent_of_the_mean_size": 5.1, "mean_absolute_difference_in_changes_between_members_as_percent_of_their_mean_size": 7.7}, "optB88-vdW against r²SCAN+rVV10": {"on_each_member's_sign": {"agree": 2, "disagree": 0}, "on_each_pair's_order": {"agree": 1, "disagree": 0}, "mean_difference": 0.035, "mean_absolute_difference_as_percent_of_the_mean_size": 3.2, "mean_absolute_difference_in_changes_between_members_as_percent_of_their_mean_size": 2.1}, "HSE06-D3(BJ) against r²SCAN+rVV10": {"on_each_member's_sign": {"agree": 2, "disagree": 0}, "on_each_pair's_order": {"agree": 1, "disagree": 0}, "mean_difference": 0.04, "mean_absolute_difference_as_percent_of_the_mean_size": 12.0, "mean_absolute_difference_in_changes_between_members_as_percent_of_their_mean_size": 18.3}, "ωB97M-V against r²SCAN+rVV10": {"on_each_member's_sign": {"agree": 2, "disagree": 0}, "on_each_pair's_order": {"agree": 1, "disagree": 0}, "mean_difference": 0.09, "mean_absolute_difference_as_percent_of_the_mean_size": 8.3, "mean_absolute_difference_in_changes_between_members_as_percent_of_their_mean_size": 8.5}}}, {"quantity": "the fastest reaction's barrier from the bound molecule, in eV", "methods_and_checks": ["Each member is the first loss from one small, full layer, of a molecule from its better-held half (or of the nearest pairs, for a disulfide). A molecule's going back as it came is left out of the losses by heat. Which sorts were searched depends on what lies near those molecules, such as a proton of the face's, so a difference between members may be their packings' doing. A lower path, or another reaction altogether, may exist. Plane-wave PAW DFT on slabs in the DFT code. Learned potentials proposed the structures, r²SCAN+rVV10 converged them, and any other method is a single point on those. Energies have no zero-point terms. The fastest of the searched reactions is taken for each member, by transition-state theory at 250 °C and 10 Pa, so its sort can change along the series. No rate can exceed the gas's collisions with a site. A star marks what is bound to the surface, and an amorphous face is one small patch, whose sites may not be typical. A product can fall back until its by-product leaves, or until a further step uses it up, which is assumed to take a second. An H atom that splits off an arriving molecule on a metal is assumed not to return. This method's transition states missed our check against measurements: r²SCAN+rVV10 put 18 of 19, mostly of small molecules on silicon and metals, lower against the gas than experiments do, and was off by 0.38 eV on average (76% of their mean size, or 3.7 decades in a rate at 250 °C), and rev-vdW-DF2 by 0.30 eV (59%). A second check judged r²SCAN+rVV10's mean errors by pass marks that we fixed beforehand. Its measurements are mostly of small molecules, and its desorptions mostly of weakly bound ones, near 200 K. The 55 free-energy barriers to desorption from metals were 22% off, mostly too high, which passes, but is no better than guessing one value for all (rev-vdW-DF2 was 30% off, mostly too low, and misses). Without Au and Ag r²SCAN+rVV10's error is 32%, which would miss. The 31 on bare oxides and graphite were 18% off, which passes (rev-vdW-DF2 was 29% off, and misses). The 20 prefactors of desorption were 1.5 decades off, mostly too high, which only just passes, but is no better than guessing one value for all. The 16 free-energy barriers to a first reaction on metals were 26% off, mostly too low, which misses (rev-vdW-DF2 was 26% off, mostly too low, and misses). The 14 free-energy barriers to a layer's decomposition on metals were 51% off, mostly too high, which misses, and is no better than guessing one value for all (rev-vdW-DF2 was 50% off, and misses). The worst was four times too high, in a perfect layer that left its fragments no free site, and 3 more layers gave no value. The 10 chances that a precursor reacts at a collision were 4.2 decades off, too high in 8, which misses, and is no better than guessing one value for all (rev-vdW-DF2 was 4.0 decades off, too high in 8, and misses). About half of those references are our estimates from the dose that saturates a face, whereas the calculation is for its best site. The 12 chances that H₂ or CH₄ reacts at a collision with a metal were 1.6 decades off, too high in 12, which passes (rev-vdW-DF2 was 1.0 decades off, too high in 10, and passes). The 43 full layers' densities were 27% off, which misses. On metals the outcome was right for 42 of 43 molecules that react on heating, and 18 of 27 that leave whole, which misses. Another 5 of its slowest cases hadn't ended. No rate was checked for a precursor of Mo, Ru or Hf, on a native oxide, or for any precursor on a layer. These are calculated steps on ideal slabs, and no forecast of whether or where a film grows, even where the methods agree. A rule that we built on such steps called 22 of 50 published cases of selective deposition rightly (44%), where always saying “no selectivity” gets 25."], "members": [{"member": "H₂ [hydrogen]", "note": "C₅H₁₃O₃Si* + H₂ → C₅H₁₄O₃Si + H*. In r²SCAN+rVV10 its products lie 1.00 eV above that top, which can matter more to its rate. The layer is crowded, in that its weakest molecule gains 0.6 eV less than a lone one in r²SCAN+rVV10. Any one molecule's loss can relieve that, so a fast loss may only thin the layer.", "r²SCAN+rVV10": 1.9, "rev-vdW-DF2": 1.85, "optB88-vdW": 1.92, "HSE06-D3(BJ)": 1.81, "ωB97M-V": 1.96}, {"member": "H₂O [water]", "note": "C₅H₁₃O₃Si* + H₂O → C₅H₁₄O₃Si + OH*. In r²SCAN+rVV10 its products lie 1.05 eV above that top, which can matter more to its rate. The layer is crowded, in that its weakest molecule gains 0.6 eV less than a lone one in r²SCAN+rVV10. Any one molecule's loss can relieve that, so a fast loss may only thin the layer. ", "r²SCAN+rVV10": 1.28, "rev-vdW-DF2": 1.22, "optB88-vdW": 1.26, "HSE06-D3(BJ)": 1.34, "ωB97M-V": 1.41}], "agreement": {"margin": 0.03, "all methods": {"on_each_member's_sign": {"agree": 2, "disagree": 0}, "on_each_pair's_order": {"agree": 1, "disagree": 0}}, "rev-vdW-DF2 against r²SCAN+rVV10": {"on_each_member's_sign": {"agree": 2, "disagree": 0}, "on_each_pair's_order": {"agree": 1, "disagree": 0}, "mean_difference": -0.055, "mean_absolute_difference_as_percent_of_the_mean_size": 3.5, "mean_absolute_difference_in_changes_between_members_as_percent_of_their_mean_size": 1.6}, "optB88-vdW against r²SCAN+rVV10": {"on_each_member's_sign": {"agree": 2, "disagree": 0}, "on_each_pair's_order": {"agree": 1, "disagree": 0}, "mean_difference": 0.0, "mean_absolute_difference_as_percent_of_the_mean_size": 1.3, "mean_absolute_difference_in_changes_between_members_as_percent_of_their_mean_size": 6.5}, "HSE06-D3(BJ) against r²SCAN+rVV10": {"on_each_member's_sign": {"agree": 2, "disagree": 0}, "on_each_pair's_order": {"agree": 1, "disagree": 0}, "mean_difference": -0.015, "mean_absolute_difference_as_percent_of_the_mean_size": 4.7, "mean_absolute_difference_in_changes_between_members_as_percent_of_their_mean_size": 24.2}, "ωB97M-V against r²SCAN+rVV10": {"on_each_member's_sign": {"agree": 2, "disagree": 0}, "on_each_pair's_order": {"agree": 1, "disagree": 0}, "mean_difference": 0.095, "mean_absolute_difference_as_percent_of_the_mean_size": 6.0, "mean_absolute_difference_in_changes_between_members_as_percent_of_their_mean_size": 11.3}}}, {"quantity": "the fastest reaction's effective free-energy barrier G at 250 °C and 10 Pa, in eV, such that its rate for a site is (kT/h) exp(−G/kT)", "methods_and_checks": ["Each member is the first loss from one small, full layer, of a molecule from its better-held half (or of the nearest pairs, for a disulfide). A molecule's going back as it came is left out of the losses by heat. Which sorts were searched depends on what lies near those molecules, such as a proton of the face's, so a difference between members may be their packings' doing. A lower path, or another reaction altogether, may exist. Plane-wave PAW DFT on slabs in the DFT code. Learned potentials proposed the structures, r²SCAN+rVV10 converged them, and any other method is a single point on those. Energies have no zero-point terms. The fastest of the searched reactions is taken for each member, by transition-state theory at 250 °C and 10 Pa, so its sort can change along the series. No rate can exceed the gas's collisions with a site. A star marks what is bound to the surface, and an amorphous face is one small patch, whose sites may not be typical. A product can fall back until its by-product leaves, or until a further step uses it up, which is assumed to take a second. An H atom that splits off an arriving molecule on a metal is assumed not to return. This method's transition states missed our check against measurements: r²SCAN+rVV10 put 18 of 19, mostly of small molecules on silicon and metals, lower against the gas than experiments do, and was off by 0.38 eV on average (76% of their mean size, or 3.7 decades in a rate at 250 °C), and rev-vdW-DF2 by 0.30 eV (59%). A second check judged r²SCAN+rVV10's mean errors by pass marks that we fixed beforehand. Its measurements are mostly of small molecules, and its desorptions mostly of weakly bound ones, near 200 K. The 55 free-energy barriers to desorption from metals were 22% off, mostly too high, which passes, but is no better than guessing one value for all (rev-vdW-DF2 was 30% off, mostly too low, and misses). Without Au and Ag r²SCAN+rVV10's error is 32%, which would miss. The 31 on bare oxides and graphite were 18% off, which passes (rev-vdW-DF2 was 29% off, and misses). The 20 prefactors of desorption were 1.5 decades off, mostly too high, which only just passes, but is no better than guessing one value for all. The 16 free-energy barriers to a first reaction on metals were 26% off, mostly too low, which misses (rev-vdW-DF2 was 26% off, mostly too low, and misses). The 14 free-energy barriers to a layer's decomposition on metals were 51% off, mostly too high, which misses, and is no better than guessing one value for all (rev-vdW-DF2 was 50% off, and misses). The worst was four times too high, in a perfect layer that left its fragments no free site, and 3 more layers gave no value. The 10 chances that a precursor reacts at a collision were 4.2 decades off, too high in 8, which misses, and is no better than guessing one value for all (rev-vdW-DF2 was 4.0 decades off, too high in 8, and misses). About half of those references are our estimates from the dose that saturates a face, whereas the calculation is for its best site. The 12 chances that H₂ or CH₄ reacts at a collision with a metal were 1.6 decades off, too high in 12, which passes (rev-vdW-DF2 was 1.0 decades off, too high in 10, and passes). The 43 full layers' densities were 27% off, which misses. On metals the outcome was right for 42 of 43 molecules that react on heating, and 18 of 27 that leave whole, which misses. Another 5 of its slowest cases hadn't ended. No rate was checked for a precursor of Mo, Ru or Hf, on a native oxide, or for any precursor on a layer. These are calculated steps on ideal slabs, and no forecast of whether or where a film grows, even where the methods agree. A rule that we built on such steps called 22 of 50 published cases of selective deposition rightly (44%), where always saying “no selectivity” gets 25."], "members": [{"member": "H₂ [hydrogen]", "note": "C₅H₁₃O₃Si* + H₂ → C₅H₁₄O₃Si + H*. In r²SCAN+rVV10 its products lie 1.00 eV above that top, which can matter more to its rate. In r²SCAN+rVV10 that rate is 10^-16.6 s⁻¹. The layer is crowded, in that its weakest molecule gains 0.6 eV less than a lone one in r²SCAN+rVV10. Any one molecule's loss can relieve that, so a fast loss may only thin the layer.", "r²SCAN+rVV10": 3.08, "rev-vdW-DF2": 3.02, "optB88-vdW": 3.17, "HSE06-D3(BJ)": 2.95, "ωB97M-V": 3.06}, {"member": "H₂O [water]", "note": "C₅H₁₃O₃Si* + H₂O → C₅H₁₄O₃Si + OH*. In r²SCAN+rVV10 its products lie 1.05 eV above that top, which can matter more to its rate. In r²SCAN+rVV10 that rate is 10^-5.5 s⁻¹. The layer is crowded, in that its weakest molecule gains 0.6 eV less than a lone one in r²SCAN+rVV10. Any one molecule's loss can relieve that, so a fast loss may only thin the layer. ", "r²SCAN+rVV10": 1.92, "rev-vdW-DF2": 1.77, "optB88-vdW": 2.04, "HSE06-D3(BJ)": 2.02, "ωB97M-V": 2.05}], "agreement": {"margin": 0.05, "all methods": {"on_each_member's_sign": {"agree": 2, "disagree": 0}, "on_each_pair's_order": {"agree": 1, "disagree": 0}}, "rev-vdW-DF2 against r²SCAN+rVV10": {"on_each_member's_sign": {"agree": 2, "disagree": 0}, "on_each_pair's_order": {"agree": 1, "disagree": 0}, "mean_difference": -0.105, "mean_absolute_difference_as_percent_of_the_mean_size": 4.2, "mean_absolute_difference_in_changes_between_members_as_percent_of_their_mean_size": 7.8}, "optB88-vdW against r²SCAN+rVV10": {"on_each_member's_sign": {"agree": 2, "disagree": 0}, "on_each_pair's_order": {"agree": 1, "disagree": 0}, "mean_difference": 0.105, "mean_absolute_difference_as_percent_of_the_mean_size": 4.2, "mean_absolute_difference_in_changes_between_members_as_percent_of_their_mean_size": 2.6}, "HSE06-D3(BJ) against r²SCAN+rVV10": {"on_each_member's_sign": {"agree": 2, "disagree": 0}, "on_each_pair's_order": {"agree": 1, "disagree": 0}, "mean_difference": -0.015, "mean_absolute_difference_as_percent_of_the_mean_size": 4.6, "mean_absolute_difference_in_changes_between_members_as_percent_of_their_mean_size": 19.8}, "ωB97M-V against r²SCAN+rVV10": {"on_each_member's_sign": {"agree": 2, "disagree": 0}, "on_each_pair's_order": {"agree": 1, "disagree": 0}, "mean_difference": 0.055, "mean_absolute_difference_as_percent_of_the_mean_size": 3.0, "mean_absolute_difference_in_changes_between_members_as_percent_of_their_mean_size": 12.9}}}]}